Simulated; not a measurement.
{"formula": "Ba2MnMoO6", "space_group": "Fm-3m", "property": "dielectric response", "method": {"name": "r²SCAN+U (U = 1.7 eV on Mn and 2.7 eV on Mo) finite displacements for the vibrations and the Born charges, by forces and Berry phases, and HSE06 perturbation theory for the electronic permittivity, at 0 K, in its magnetic order and averaged over that order's domains", "program": "dft", "known_error": "In our tests of this method on magnetic insulators in which HSE06 gave a value, most of them with a U, the electronic permittivity was typically 5% from the measured one (12 crystals, whose mean errors reached 10%), and the static one typically 7% (15, many measured at room temperature, whose mean errors reached 21%)."}, "notes": ["Perturbation theory here doesn't take r²SCAN with spin, so the electronic permittivity is HSE06's, on the same structure.", "The indices and the reflectance, at normal incidence, hold well below the gap and above the vibrations, and the polarisability is by Clausius and Mossotti's relation.", "Tensors have x along a and y in the plane of a and b, and a Born tensor is that of the atom at its site's listed position, with a row for each direction of the field.", "The listed frequencies are harmonic, at Γ and transverse, with each degenerate set given once. Stability away from Γ wasn't calculated.", "The remaining notes are on the crystal's structure and ground state.", "In our tests on oxides of divalent Mn or Ni, the gap in r²SCAN with a U was mostly too narrow, by up to 1.8 eV.", "r²SCAN+U can choose the wrong magnetic order, or give one to a crystal that really has none."], "structure": {"cell": {"a": 8.202}, "sites": [["Ba", "8c", 0.25, 0.25, 0.25], ["Mn", "4a", 0, 0, 0], ["Mo", "4b", 0.5, 0.5, 0.5], ["O", "24e", 0.2653, 0, 0]], "relaxed_in": "r²SCAN+U (U = 1.7 eV on Mn and 2.7 eV on Mo)", "starting_structure": "a measured one from the Crystallography Open Database"}, "values": {"static_permittivity": 40.0, "electronic_permittivity": 4.71, "ionic_permittivity": 35.3, "refractive_index": 2.17, "principal_refractive_indices": [2.171, 2.171, 2.171], "birefringence": 0.0, "reflectance_below_the_gap": 0.136, "electronic_polarisability_Å3_per_formula_unit": 18.2, "static_permittivity_tensor": [[40.0, 0, 0], [0, 40.0, 0], [0, 0, 40.0]], "electronic_permittivity_tensor": [[4.71, 0, 0], [0, 4.71, 0], [0, 0, 4.71]], "born_charges_e": [{"site": "Ba", "mean": 2.81}, {"site": "Mn", "mean": 3.18}, {"site": "Mo", "mean": 7.47}, {"site": "O", "mean": -2.71, "tensor": [[-4.34, 0, 0], [0, -1.9, 0], [0, 0, -1.9]]}], "infrared_active_frequencies_cm-1": [125, 172, 322, 557], "permittivity_that_each_adds": [17.2, 13.6, 2.85, 1.66], "other_optical_frequencies_cm-1": [89, 112, 209, 415, 506, 775], "highest_polar_longitudinal_frequency_cm-1": 712}, "ground_state": {"method": "r²SCAN+U", "program": "dft", "energy_above_hull_meV_per_atom": 0, "magnetic_order": "antiferromagnetic"}, "notes_on_the_results": {"notes": ["Of the 35.3 that the ions add to the mean permittivity, 17.2 comes from the vibration at 125 cm⁻¹ (kinetic energy 44% Ba, 40% O and 15% Mo), 13.6 from that at 172 cm⁻¹ (75% Mn and 20% O) and 2.85 from that at 322 cm⁻¹ (60% Mo, 27% O and 13% Mn). The polar vibrations' mean frequency, weighted by what each adds and taken over inverse squares, is 149 cm⁻¹.", "The lowest optical vibration's kinetic energy is 100% O, and the highest one's 100% O.", "The structure's symmetry forbids piezoelectricity.", "For comparison, the crystal was relaxed again and calculated wholly in PBEsol, with a U of 3.9 eV on Mn and 4.38 eV on Mo. Its volume there is 1.6% smaller. That gives a mean electronic permittivity of 5.41 and a static one of 44.5, with the lowest vibration at 43 cm⁻¹. That relaxation, and any run in PBEsol with phonons or Berry phases, count in this record's times, but not in its values."]}, "run_times": {"this_property": ["r²SCAN+U finite-difference Γ-point phonons with their ground state (20 atoms, 64 k-points, spin-polarised): 7.7 min on 16 vCPUs (AMD EPYC).", "r²SCAN+U single point with Berry-phase polarisation, 9 runs (20 atoms, 5×5×5 k-mesh, spin-polarised): 41 s to 1.9 min each on 16 vCPUs (AMD EPYC), summing to 13 min.", "HSE06 single point (20 atoms, 25 k-points, spin-polarised): 28 s on 16 vCPUs (AMD EPYC).", "HSE06 DFPT permittivity and Born charges with their ground state (20 atoms, 25 k-points, spin-polarised): 7.3 min on 32 vCPUs (AMD EPYC).", "PBEsol+U single point, 2 runs (20 atoms, spin-polarised): 13 s (32 k-points) and 30 s (196 k-points) on 4 vCPUs (Intel Xeon).", "PBEsol+U relaxation (20 atoms, 32 k-points, spin-polarised, 5 steps): 10 s on 16 vCPUs (AMD EPYC).", "PBEsol+U single point with band energies (20 atoms, 196 k-points, bands at 40 k-points, spin-polarised): 15 s on 16 vCPUs (AMD EPYC).", "PBEsol+U single point with band energies, 2 runs (20 atoms, 196 k-points, spin-polarised): 26 s (bands at 18 k-points) and 1.7 min (bands at 11 k-points) on 4 vCPUs (AMD EPYC).", "PBEsol+U DFPT Γ-point phonons, permittivity and Born charges with their ground state (20 atoms, 64 k-points, 128-point k-mesh for the field's response in a reduced basis, spin-polarised): 6.9 min on 16 vCPUs (AMD EPYC).", "Together these used 12 vCPU-hours."]}}